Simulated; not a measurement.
{"formula": "RbLa2CuSe4", "space_group": "Cmcm", "property": "Bader charges", "method": {"name": "r²SCAN+rVV10, with Bader's analysis of the density", "program": "our DFT code", "known_error": "In our tests on over 100 crystals, our DFT code's and VASP's mean charges of an element differed by 0.01 e in the median, and by about 0.3 e at most, in perchlorates, where our DFT code's match a calculation with all the electrons."}, "notes": ["Sites are numbered by element in the order of the structure's list, and are given only where an element's atoms differ by 0.05 e or more.", "A Bader charge is not an oxidation state: in a salt it's usually smaller, and in an alloy it also counts how the atoms share the space.", "Our own script averages the atoms' charges, and gives any maximum of the density on a bond between two like atoms of a non-metal or metalloid to those atoms.", "The remaining notes are on the crystal's structure and ground state.", "r²SCAN+rVV10 puts Cu's and Ag's filled d levels too high, so such a compound's gap is typically 0.6 to 1.1 eV too narrow, and can close."], "structure": {"cell": {"a": 4.286, "b": 14.755, "c": 14.682}, "sites": [["Rb", "4c", 0, 0.1062, 0.25], ["La", "8f", 0, 0.3651, 0.0615], ["Cu", "4c", 0, 0.8376, 0.25], ["Se", "4a", 0, 0, 0], ["Se", "4c", 0, 0.4277, 0.25], ["Se", "8f", 0, 0.2631, 0.6163]], "relaxed_in": "r²SCAN+rVV10", "starting_structure": "a calculated one, made by putting other elements into a structure from the Materials Project or the Crystallography Open Database and relaxing it with the learned potential PET-OMat"}, "values": {"mean_charges_e": {"Rb": 0.81, "La": 1.82, "Cu": 0.34, "Se": -1.2}, "charges_of_unlike_sites_e": {"Se1": -1.31, "Se2": -1.1, "Se3": -1.19}, "mean_basin_volumes_Å3": {"Rb": 27.6, "La": 22.0, "Cu": 15.6, "Se": 36.3}}, "ground_state": {"method": "r²SCAN+rVV10", "program": "our DFT code", "energy_above_hull_meV_per_atom": 0, "magnetic_order": "none"}, "run_times": {"this_property": ["Our DFT code, r²SCAN+rVV10 single point with Bader charges (16 atoms, 80 k-points): 56 s on 4 vCPUs (Intel Xeon)."]}}